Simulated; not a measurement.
{"formula": "MgZn7O8", "space_group": "Cm", "property": "point defect", "of": {"defect": "interstitial H"}, "method": {"name": "r²SCAN supercell at one k-point, searched from several starting structures in PBEsol, relaxed in VASP, given its energies by single points in our DFT code, corrected for its size, and set against HSE06's band edges", "program": "VASP 6.6.1 for the supercells' structures, with our DFT code for their energies, our DFT code for the band edges and the permittivity, and pydefect 0.10.1 for the correction", "known_error": "Hydrogen's levels were 0.07 eV from measured ones on average in eight semiconductors; formation energies were 0.5 eV off for Schottky and Frenkel pairs, nearly all in halides, and a like calculation of neutral oxygen vacancies was 0.8 eV off. All those tests but the oxygen vacancies' had VASP's energies for the supercells, and not our DFT code's. The cells weren't relaxed again in our DFT code, which would usually change the energies only slightly."}, "notes": ["Charges from +1 to −1 were calculated, in a supercell of 64 atoms whose images lie 10.0 Å apart. There, at one mean-value k-point, away from Γ, VASP relaxed twelve defect structures with PBEsol, and then, with r²SCAN, the best at each charge that the defect held. A relaxation stops, often at its first step in the second functional, once it is predicted to gain under 4 meV more in the first or 8 meV in the second, and that gain is counted. One that runs out of steps may have up to 50 meV left. The size correction (after Kumagai and Oba) uses a static permittivity of 8.2 to 9.1 by axis.", "Only its likeliest places were calculated, so a lower one may have been missed. Only the nearest neighbours are listed, so longer bonds may be left out. HSE06 often makes so wide a gap too narrow, by a few tenths of an eV or, in the widest, by over 2 eV, so levels may lie further from one edge or both than is given, and one just inside the true gap may be missed. The edges' error also passes into the formation energies of charged states, and of those with a shallow or localised carrier.", "The remaining notes are on the crystal's structure and ground state.", "The gap of an oxide of Zn, Cd, In or tetravalent Sn in r²SCAN is often half the real one."], "structure": {"cell": {"a": 10.398, "b": 6.478, "c": 7.649, "beta": 132.82}, "sites": [["Mg", "2a", 0, 0, 0], ["Zn", "2a", 0.0854, 0, 0.6678], ["Zn", "2a", 0.5023, 0, 0.0019], ["Zn", "2a", 0.5832, 0, 0.6656], ["Zn", "4b", 0.2499, 0.2514, 0.4994], ["Zn", "4b", 0.3349, 0.2482, 0.167], ["O", "2a", 0.1894, 0, 0.9999], ["O", "2a", 0.2754, 0, 0.6672], ["O", "2a", 0.6926, 0, 0.0006], ["O", "2a", 0.775, 0, 0.6682], ["O", "4b", 0.0245, 0.2493, 0.166], ["O", "4b", 0.441, 0.2505, 0.5001]], "relaxed_in": "r²SCAN", "starting_structure": "an ordered model of a disordered alloy, made by putting other elements into a structure from the Materials Project or the Crystallography Open Database and relaxing it with the learned potential PET-OMat"}, "values": {"host_band_gap_eV": 2.82, "stable_charges": [1, 0], "transition_levels": [{"charges": "+1/0", "above_valence_band_eV": 2.77, "below_conduction_band_eV": 0.04, "kind": "shallow donor"}], "formation_energy_with_fermi_level_at_valence_band_top_eV": {"+1": -0.92, "0": 1.85, "-1": 5.45}, "formation_energy_with_fermi_level_in_mid_gap_eV": 0.48, "growth_for_these_energies": {"favours_the_defect": "most", "chemical_potentials_from_elements_at_0_K_eV": {"H": -0.71}, "in_equilibrium_with": ["H₂ gas at 1000 K and 1 bar"]}}, "ground_state": {"method": "r²SCAN", "program": "our DFT code", "energy_above_hull_meV_per_atom": 12, "magnetic_order": "none"}, "notes_on_the_results": {"notes": ["Aligned by the mean electrostatic potential, HSE06's valence-band top lies 0.92 eV below r²SCAN's, and its conduction-band bottom 0.36 eV above r²SCAN's, whose gap is 1.54 eV with the supercell's settings. Unless it is said below, a deep level stays put while those edges move, so its depth changes by that edge's shift.", "The formation energies and levels are from single points in our DFT code with r²SCAN, at the same k-point, on the structures that VASP relaxed: the perfect cell's and the defect's at charges of +1, 0 and −1. The elements' energies are our DFT code's too, as the chemical potentials are. The structures, the spins, the orbitals that decide which states count and the band masses are VASP's. So are r²SCAN's own gap and band edges above.", "The level (+1/0) is shallow: no deeper state of its electron was found by a search that began in PBEsol, and a hydrogen-like model with a calculated band mass of 0.23 free-electron masses binds it by roughly 0.044 eV. No negative state was found to be stable in the gap (though the crossing (+1/−1) lies only 0.37 eV inside the conduction band).", "At a charge of +1, it has 1 O at 0.96 Å, and one Zn atom has moved 0.8 Å away from it.", "At a charge of −1 it or the atoms near it can rearrange, but the best such structure that was found misses being stable by 0.79 eV where it comes nearest: it has 2 Zn at 1.78 Å and 1 Mg at 1.97 Å.", "H₂ is taken as no richer than at 1000 K and 1 bar, and all else is at 0 K. Steam and hydrogen's other gaseous compounds are counted only as solids at 0 K, so in a crystal that hydrogen reduces easily the true formation energy is higher. With the Fermi level less than 0.92 eV above the valence-band top its energy is below zero, so it would form until it had pushed the Fermi level back."]}, "run_times": {"this_property": ["Our DFT code, r²SCAN single point, 5 runs: from 9 s (16 atoms, 45 k-points) to 39 s (65 atoms, 1 k-point, charged cell) on 4 vCPUs, summing to 2.1 min.", "Our DFT code, HSE06 single point (16 atoms, 45 k-points): 49 s on 16 vCPUs (Intel Xeon 6975P-C).", "Our DFT code, r²SCAN single point with band energies (16 atoms, 100 k-points, bands at 4 k-points): 26 s on 4 vCPUs (Intel Xeon 6975P-C).", "Our DFT code, r²SCAN DFPT Γ-point phonons, permittivity and Born charges with their ground state (16 atoms, 96 k-points, 336-point k-mesh for the density and further k-points of its own for the field's response): 19 min on 4 vCPUs (Intel Xeon Platinum 8488C).", "pydefect, finite-size charge corrections, 12 runs: 2 to 3 s each on 4 vCPUs, summing to 31 s.", "Its runs, timed or not, include those on the perfect crystal, and any on an element, but not those behind its hull of competing phases."]}}